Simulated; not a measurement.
{"material": "amorphous Si₈₂Al₁₁B₇ oxynitride with 80% N", "family": "silicate glasses and oxynitrides", "design": {"base": "Si", "second": "Al", "second_percent": 11, "third": "B", "third_percent": 7, "fourth": null, "fourth_percent": 0, "nitrogen": 80}, "nominal_atomic_percent": {"Al": 4.65, "B": 2.96, "N": 46.16, "O": 11.54, "Si": 34.68}, "method": "One cell of this glass, which learned potentials quenched from the melt and DFT then relaxed. One cell's values scatter about the glass's. Springs kept the hot anions from pairing. So fast a quench leaves more disorder than a real glass has, and the composition may really crystallise or unmix. VASP then calculated the cells in r²SCAN+rVV10 at one k-point, without spin. A cell counts as relaxed if no force is over 0.15 eV/Å. A learned potential proposes how the ions follow a strain or a field, and directions in which it slides are pinned. That can leave one cell's modulus a fifth too high. The moduli are Voigt's averages, an upper bound. Neighbours are counted within 1.32 times the cation's usual distance to its three nearest anions, and their means are over the cations. The mean bond length averages each kind of bond's median. The formation energy is from the elements' crystals and molecules, whose runs had their own cutoff and k-meshes, with no correction. The electrons' responses are plain r²SCAN's. The spectrum is of independent electrons on a finer mesh, with the empty bands raised by HSE06's shift. Tauc's line is fitted where α is 30,000 to 200,000 per cm, and no gap is given where it ends well below the cells' lowest transitions. The index is at 633 nm, from ε∞ in a finite field, with that spectrum's dispersion.", "check_against_measurements": {"summary": "Against measurements on dense films and bulk glasses of oxides and oxynitrides, this method's mean error, and its root-mean-square error in a change, were: density 1% low and 5% (45 cases); Young's modulus 18% low and 21% (29 cases); index 1% high and 3% (34 cases); dielectric constant κ 3% low and 37% (76 cases); Tauc gap 13% low and 23% (31 cases, and 1 with no value). Over amorphous materials of all sorts, they were 1% high and 2% for 50 bond lengths, and 1% high and 13% for 53 coordination numbers. No formation energy or thermal conductivity was compared.", "properties": {"density": {"bar": "met", "least_change_taken_as_resolved": "12%"}, "Young's modulus": {"bar": "missed, with an error in a change of 21% (23% among films), against a bar of 11% and 64% for predicting no change", "least_change_taken_as_resolved": "26%"}, "refractive index": {"bar": "missed, with an error in a change of 4.1% among films, against a bar of 3.5% and 19% for predicting no change", "least_change_taken_as_resolved": "7%"}, "dielectric constant κ": {"bar": "missed, with an error in a change of 37% (45% among films), against a bar of 15% and 90% for predicting no change", "least_change_taken_as_resolved": "45%"}, "Tauc gap": {"bar": "missed, with an error in a change of 23%, against a bar of 9% and 39% for predicting no change", "least_change_taken_as_resolved": "26%"}, "mean bond length": {"bar": "missed, with an error in a change of 2.7% among films, against a bar of 2% and 22% for predicting no change", "least_change_taken_as_resolved": "4%"}, "mean coordination number": {"bar": "missed, with an error in a change of 13% (15% among films), against a bar of 10% and 69% for predicting no change", "least_change_taken_as_resolved": "17%"}}}, "caution": "Some of these results are doubtful; see the notes after them.", "atoms_in_the_cell": {"Al": 5, "B": 3, "N": 48, "O": 12, "Si": 36}, "density_g_per_cm3": 2.925, "youngs_modulus_gpa": 230.283, "mean_coordination": 3.955, "mean_bond_length_angstrom": 1.729, "formation_energy_ev_per_atom": -1.441, "bulk_modulus_gpa": 152.257, "shear_modulus_gpa": 92.267, "failures": [], "structure_from_the_learned_potential": {"cubic_cell_side_angstrom": 10.516, "positions_angstrom": {"Al": [[3.719, 8.929, 6.403], [5.246, 6.847, 8.37], [8.103, 6.972, 6.678], [3.439, 2.277, 0.451], [1.237, 10.162, 6.958]], "B": [[7.488, 0.077, 9.263], [8.092, 3.699, 7.832], [3.671, 5.277, 0.515]], "N": [[3.377, 6.777, 8.483], [1.88, 3.929, 3.863], [7.771, 8.938, 6.287], [9.936, 0.794, 1.775], [4.708, 7.713, 5.168], [4.399, 0.88, 1.303], [8.905, 8.08, 3.878], [0.72, 1.422, 4.363], [8.956, 3.455, 0.968], [3.268, 9.163, 10.461], [4.124, 4.075, 0.23], [6.858, 0.514, 7.864], [8.56, 0.489, 4.167], [7.177, 1.439, 1.768], [7.582, 7.814, 1.134], [4.696, 2.019, 6.983], [2.194, 9.67, 5.485], [8.922, 5.765, 5.661], [9.034, 5.914, 2.64], [5.416, 4.774, 5.219], [4.199, 8.776, 2.628], [6.939, 4.999, 0.106], [9.759, 5.992, 10.319], [6.408, 10.273, 10.28], [6.598, 9.674, 3.66], [0.204, 3.666, 6.086], [3.067, 1.401, 9.348], [6.125, 1.996, 4.405], [3.336, 6.157, 3.5], [10.101, 10.312, 7.667], [0.605, 6.129, 4.614], [1.905, 1.483, 6.783], [5.94, 2.388, 9.71], [9.594, 3.085, 3.522], [1.178, 7.377, 9.884], [3.426, 1.599, 4.37], [2.46, 3.724, 7.907], [0.87, 5.787, 7.591], [5.182, 4.774, 8.328], [8.648, 1.053, 9.821], [7.042, 3.28, 7.083], [10.296, 8.376, 1.476], [3.411, 6.578, 0.764], [9.469, 7.47, 7.785], [5.036, 10.197, 5.65], [8.901, 4.221, 8.665], [5.838, 7.416, 9.98], [8.026, 9.205, 9.082]], "O": [[1.923, 10.156, 1.923], [7.141, 4.122, 3.081], [0.802, 10.495, 10.088], [3.13, 5.718, 6.134], [0.248, 2.264, 8.646], [5.588, 6.391, 2.133], [2.373, 2.528, 1.781], [4.516, 3.597, 2.993], [1.155, 5.978, 1.944], [5.198, 8.654, 7.625], [6.558, 6.312, 7.102], [2.456, 9.53, 8.053]], "Si": [[3.064, 2.87, 3.193], [2.11, 0.791, 5.066], [4.83, 1.385, 5.343], [2.585, 5.464, 7.653], [5.858, 3.664, 3.92], [8.852, 7.67, 2.184], [4.107, 7.065, 2.299], [3.536, 9.912, 1.51], [0.053, 5.391, 6.122], [6.12, 2.016, 7.982], [8.072, 9.389, 4.547], [6.49, 6.523, 0.759], [8.981, 9.054, 7.756], [2.53, 10.323, 9.475], [9.836, 1.322, 3.425], [2.86, 7.545, 9.904], [6.258, 9.723, 6.932], [9.474, 6.472, 4.224], [6.01, 4.711, 6.857], [8.687, 4.176, 2.545], [3.216, 2.168, 7.808], [10.114, 0.837, 9.024], [5.922, 1.1, 0.58], [5.102, 9.017, 4.149], [8.694, 1.718, 0.899], [1.729, 5.583, 3.446], [0.494, 3.146, 4.479], [7.016, 0.863, 3.41], [0.431, 10.006, 1.265], [4.207, 6.086, 4.984], [8.658, 4.654, 10.267], [1.016, 2.916, 7.357], [5.641, 4.105, 9.822], [0.008, 6.621, 8.822], [0.377, 6.857, 0.796], [6.94, 8.677, 10.275]]}}, "structure_relaxed_by_dft": {"cubic_cell_side_angstrom": 10.506, "positions_angstrom": {"Al": [[3.709, 8.912, 6.413], [5.24, 6.842, 8.361], [8.083, 6.967, 6.666], [3.416, 2.286, 0.45], [1.237, 10.138, 6.949]], "B": [[7.481, 0.085, 9.25], [8.112, 3.696, 7.793], [3.652, 5.27, 0.525]], "N": [[3.372, 6.775, 8.465], [1.885, 3.927, 3.872], [7.763, 8.924, 6.279], [9.932, 0.796, 1.768], [4.712, 7.704, 5.173], [4.389, 0.892, 1.304], [8.895, 8.07, 3.881], [0.725, 1.422, 4.351], [8.95, 3.448, 0.956], [3.27, 9.157, 10.458], [4.114, 4.072, 0.231], [6.835, 0.513, 7.854], [8.563, 0.484, 4.158], [7.176, 1.436, 1.766], [7.572, 7.821, 1.135], [4.69, 2.032, 6.972], [2.189, 9.648, 5.477], [8.894, 5.746, 5.659], [9.024, 5.913, 2.637], [5.426, 4.769, 5.212], [4.192, 8.776, 2.637], [6.937, 4.997, 0.114], [9.756, 5.976, 10.31], [6.401, 10.273, 10.275], [6.589, 9.668, 3.668], [0.19, 3.658, 6.084], [3.069, 1.401, 9.341], [6.126, 1.996, 4.4], [3.332, 6.156, 3.502], [10.092, 10.293, 7.655], [0.592, 6.113, 4.613], [1.905, 1.477, 6.77], [5.935, 2.388, 9.704], [9.59, 3.084, 3.509], [1.177, 7.366, 9.874], [3.427, 1.585, 4.362], [2.45, 3.719, 7.899], [0.872, 5.795, 7.58], [5.188, 4.779, 8.327], [8.641, 1.041, 9.811], [7.043, 3.276, 7.068], [10.294, 8.371, 1.476], [3.41, 6.579, 0.763], [9.447, 7.449, 7.781], [5.028, 10.186, 5.647], [8.909, 4.223, 8.641], [5.835, 7.407, 9.973], [8.01, 9.196, 9.066]], "O": [[1.922, 10.152, 1.926], [7.133, 4.12, 3.061], [0.805, 10.478, 10.077], [3.138, 5.694, 6.127], [0.252, 2.243, 8.643], [5.587, 6.394, 2.144], [2.355, 2.529, 1.783], [4.51, 3.595, 2.99], [1.158, 5.977, 1.95], [5.189, 8.644, 7.623], [6.535, 6.318, 7.083], [2.478, 9.528, 8.041]], "Si": [[3.058, 2.862, 3.196], [2.107, 0.777, 5.052], [4.831, 1.387, 5.341], [2.585, 5.454, 7.645], [5.858, 3.661, 3.914], [8.844, 7.67, 2.183], [4.101, 7.063, 2.299], [3.536, 9.914, 1.516], [0.041, 5.384, 6.126], [6.118, 2.021, 7.971], [8.065, 9.382, 4.544], [6.491, 6.522, 0.768], [8.973, 9.033, 7.749], [2.548, 10.316, 9.469], [9.832, 1.325, 3.418], [2.857, 7.542, 9.893], [6.25, 9.71, 6.927], [9.453, 6.458, 4.225], [6.013, 4.702, 6.853], [8.68, 4.172, 2.53], [3.212, 2.166, 7.802], [10.103, 0.819, 9.017], [5.913, 1.111, 0.579], [5.093, 9.009, 4.156], [8.69, 1.715, 0.889], [1.73, 5.58, 3.453], [0.494, 3.146, 4.477], [7.015, 0.864, 3.404], [0.431, 9.992, 1.27], [4.214, 6.078, 4.981], [8.65, 4.645, 10.246], [1.005, 2.906, 7.352], [5.635, 4.104, 9.823], [0.004, 6.61, 8.817], [0.379, 6.845, 0.796], [6.928, 8.678, 10.264]]}}, "notes_on_the_results": {"known_limit": "Over the 6 cells of amorphous Si₈₂Al₁₁B₇ oxynitride with 80% N, 4 of the 18 B atoms have only two neighbours. The learned potential's fast quench often leaves such atoms, so boron's coordination here, and the properties that depend on it, needn't be a real glass's."}, "run_times": ["melt and quench on the learned potential PET-MAD-S 1.6 (with VASP's single points, to correct its pressure), 6 runs (97 to 104 atoms): 7,798 to 9,230 s each on 4 vCPUs (AMD EPYC).", "r²SCAN+rVV10 relaxation in VASP, 6 runs (97 to 104 atoms): 205 to 11,922 s each on 16 vCPUs (AMD EPYC, Intel Xeon).", "r²SCAN response to a field in VASP, 4 runs (97 to 104 atoms): 356 to 1,085 s each on 16 vCPUs (AMD EPYC, Intel Xeon).", "r²SCAN+rVV10 force constants in VASP, 4 runs (97 to 104 atoms): 474 to 814 s each on 16 vCPUs (AMD EPYC, Intel Xeon).", "r²SCAN+rVV10 elastic constants in VASP, 6 runs (97 to 104 atoms): 443 to 4,934 s each on 16 vCPUs (AMD EPYC, Intel Xeon).", "HSE06 levels in VASP, 4 runs (97 to 104 atoms): 60 to 140 s each on 16 vCPUs (AMD EPYC, Intel Xeon).", "r²SCAN optical spectrum in VASP, 4 runs (97 to 104 atoms): 349 to 662 s each on 16 vCPUs (AMD EPYC, Intel Xeon)."]}